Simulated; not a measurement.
{"formula": "BP", "space_group": "F-43m", "property": "the elastic constants, and the bulk, shear and Young's moduli", "method": {"name": "small strains, starting from the crystal as relaxed in r²SCAN+rVV10", "program": "our DFT code", "run_in": "r²SCAN+rVV10", "as_run": ["Our DFT code strained the relaxed crystal, in r²SCAN+rVV10."], "in_general": "The cell is strained slightly along each independent direction, its atoms are relaxed, and the elastic constants are read from the stresses, in the ground state's own method and magnetic order. The moduli are Hill's means for a dense polycrystal at 0 K. They say how a perfect crystal gives at first, and nothing of when it yields or breaks. Our DFT code, VASP or ABINIT gives the forces and stresses, and our own scripts fit the constants to them. Outside our DFT code they also relax the atoms, and they correct VASP's stress for its cutoff."}, "notes": ["Our DFT code strained the relaxed crystal, in r²SCAN+rVV10."], "values": {"bulk_modulus_in_GPa": 171, "shear_modulus_in_GPa": 174, "Young's_modulus_in_GPa": 390}, "structure": {"cell": {"a": 4.531}, "sites": [["B", "4a", 0, 0, 0], ["P", "4c", 0.25, 0.25, 0.25]], "relaxed_in": "r²SCAN+rVV10", "starting_structure": "a measured one from the Crystallography Open Database"}, "notes_on_the_results": {"notes": ["Elastic constants in GPa (atoms relaxed under strains of about 1%): C₁₁ = 362, C₁₂ = 75.8, C₄₄ = 198.", "A polycrystal, by Hill's mean: bulk modulus 171 GPa, shear modulus 174 GPa, Young's modulus 390 GPa, Poisson's ratio 0.12."]}, "run_times": {"this_calculation": ["Our DFT code, r²SCAN+rVV10 relaxation in a fixed cell for the elastic constants, 2 runs (2 atoms, 9×9×9 k-mesh, 3 steps): 7 s each on 4 vCPUs (Intel Xeon)."]}}